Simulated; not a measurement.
{"formula": "Cu2MnGeSe4", "space_group": "Pmn2_1", "property": "surface energy and band edges", "of": {"face": "(1 1 0)", "termination": "MnSe, with CuSe at 0.41 Å beneath it as cut"}, "method": {"name": "r²SCAN on a slab, with HSE06 for the band edges that are marked so", "program": "dft", "known_error": "Magnets with a gap are untested, and on ten faces of other crystals ionisation energies were on average 0.8 eV too low in r²SCAN and 0.4 eV off in HSE06, and up to 1.7 and 1.1 too low."}, "notes": ["The slab was started in the crystal's magnetic order, and no other was tried at the face.", "The moments are sizes, for each element's outermost atoms, however deep those lie. Each is within a sphere whose radius is about 0.4 of its atom's shortest bond, so a change in that bond at the face changes the value by that alone.", "The cut breaks 5.8 Cu–Se (2.41 to 2.43 Å) and 2.9 Mn–Se (2.56 Å) bonds per nm², for the two new faces together.", "The slab's atoms weren't shaken in DFT, so any distortion that orders the orbitals at the face may have been missed. In our tests with a U on six faces whose ions have a choice of orbitals, shaking lowered two surface energies, by 12 and 23%.", "The slab is bare and stoichiometric. A learned potential (PET-OMat) chose its cut and starting positions, from which r²SCAN relaxed it, with its middle held. A reconstruction may have been missed.", "The remaining notes are on the crystal's structure and ground state.", "r²SCAN can choose the wrong magnetic order, or give one to a crystal that really has none."], "caution": "Some of these results are doubtful; see the notes after them.", "values": {"surface_energy_J_per_m2": 0.3, "ionisation_energy_eV": 5.06, "electron_affinity_eV": 4.48, "ionisation_energy_hse06_eV": 5.58, "electron_affinity_hse06_eV": 4.26, "gap_at_face_eV": 0.58, "tensile_surface_stress_averaged_over_directions_N_per_m": -0.4, "outer_atoms_move_out_from_slab_middle_A": {"Mn": -1.05, "Se": 0.05}, "moment_within_spheres_of_topmost_atoms_μB": {"Mn": 4.23}, "their_moment_within_spheres_in_the_crystal_μB": {"Mn": 4.25}}, "structure": {"cell": {"a": 7.981, "b": 6.835, "c": 6.551}, "sites": [["Cu", "4b", 0.2489, 0.173, 0], ["Mn", "2a", 0, 0.3419, 0.4932], ["Ge", "2a", 0, 0.671, 0.9933], ["Se", "2a", 0, 0.3377, 0.881], ["Se", "2a", 0, 0.6884, 0.3602], ["Se", "4b", 0.241, 0.8423, 0.8661]], "relaxed_in": "r²SCAN", "starting_structure": "a calculated one from the Open Quantum Materials Database", "slab": {"atoms": 96, "thickness_A": 15.6, "surface_cell": {"a": 12.38, "b": 12.38, "gamma": 63.9}}}, "ground_state": {"method": "r²SCAN", "program": "dft", "energy_above_hull_meV_per_atom": 12, "magnetic_order": "antiferromagnetic"}, "notes_on_the_results": {"notes": ["Relaxing moves Mn atoms by up to 1.2 Å, so the values are of a face that has rearranged, and may no longer end as it was cut.", "The remaining notes are on the crystal's structure and ground state.", "Without a U, the gap in r²SCAN of a compound with moments on an open d shell can be several times too narrow."]}, "run_times": {"this_property": ["The learned potential PET-OMat, first guess at the structure, which DFT may not use (32 atoms): 8 s on 4 vCPUs (AMD EPYC).", "The learned potential PET-OMat, screening and relaxations of candidate slabs, 4 runs: from 11 s (at most 122 atoms) to 4.4 min (at most 96 atoms, 8 faces) on 16 vCPUs, summing to 8.0 min.", "r²SCAN relaxation in a fixed cell, 6 runs (spin-polarised, cell with vacuum): from 1.8 min (64 atoms, 9 k-points, 5 steps) to 7.5 min (96 atoms, 9 k-points, 5 steps) on 16 vCPUs (AMD EPYC), summing to 24 min.", "r²SCAN relaxation in a fixed cell (160 atoms, 9 k-points, spin-polarised, cell with vacuum, 6 steps): 16 min on 32 vCPUs (Intel Xeon).", "r²SCAN single point, 10 runs (spin-polarised): from 37 s (32 atoms, 45 k-points) to 15 min (96 atoms, 20 k-points, cell with vacuum) on 16 vCPUs (AMD EPYC), summing to 38 min.", "r²SCAN single point (160 atoms, 20 k-points, spin-polarised, cell with vacuum): 16 min on 32 vCPUs (AMD EPYC).", "r²SCAN single point with band energies, 4 runs (spin-polarised): from 24 s (32 atoms, 12 k-points, bands at 1 k-point) to 12 min (96 atoms, 9 k-points, bands at 14 k-points, cell with vacuum) on 16 vCPUs (AMD EPYC), summing to 21 min.", "r²SCAN single point with band energies (160 atoms, 20 k-points, bands at 14 k-points, spin-polarised, cell with vacuum): 37 min on 32 vCPUs (Intel Xeon).", "HSE06 single point with band energies (32 atoms, 8 k-points, bands at 2 k-points, spin-polarised): 2.0 min on 32 vCPUs (AMD EPYC).", "HSE06 single point, 2 runs (64 atoms, 4 k-points, spin-polarised, cell with vacuum): 12 to 13 min each on 16 vCPUs (AMD EPYC).", "Together these used 69 vCPU-hours.", "These runs were for 3 cuts of its faces together."]}}